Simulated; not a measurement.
{"formula": "KCu2VCl8", "space_group": "P-1", "property": "magnetic ground state among collinear orders", "method": {"name": "r²SCAN+rVV10", "program": "dft", "known_error": "On insulators without a U in our tests, it told rightly whether a magnet has a net moment or is an antiferromagnet in 124 of 135, missed measured ordered moments by 0.4 μB on average, and gave an order to 9 of 22 that really have none. Its competing phases and elements may have used any of our builds. Put on one zero, their energies agreed within 0.13 meV per atom in nine of ten, but about one magnetic run in fifty ended in another state."}, "notes": ["The moments are spins alone, and a site's is that within a sphere whose radius is about 0.4 of its atom's shortest bond.", "A label such as Cl2 counts that element's sites, in the structure's order.", "r²SCAN binds monovalent Cu in halides too weakly against divalent Cu and the metal, by 0.3 to 0.5 eV for each Cu atom in our tests against measurement. So it makes the real CuCl, CuBr and CuI unstable, and halides with less Cu too stable.", "Without a U, the gap in r²SCAN+rVV10 of a compound with moments on an open d shell can be several times too narrow."], "caution": "Some of these results are doubtful; see the notes after them.", "structure": {"cell": {"a": 5.932, "b": 6.391, "c": 8.089, "alpha": 72.06, "beta": 80.49, "gamma": 84.23}, "sites": [["K", "1a", 0, 0, 0], ["Cu", "2i", 0.4754, 0.5257, 0.8099], ["V", "1g", 0, 0.5, 0.5], ["Cl", "2i", 0.0834, 0.5129, 0.7743], ["Cl", "2i", 0.1605, 0.8234, 0.3688], ["Cl", "2i", 0.3521, 0.3053, 0.4586], ["Cl", "2i", 0.5069, 0.7718, 0.9581]], "relaxed_in": "r²SCAN+rVV10", "starting_structure": "a calculated one from the Alexandria database"}, "values": {"magnetic_order": "antiferromagnetic", "kind_of_order_is_decided_in_this_method": true, "net_moment_μB_per_formula_unit": 0.0, "site_moments_μB": {"Cu": [0.35, -0.35], "V": [1.02, -1.02], "Cl2": [0.04, -0.04], "Cl3": [0.03, -0.03], "Cl4": [0.08, -0.08]}, "list_of_orders": [{"order": "the ground state's order (spins opposed in none of the Cu–Cu pairs at 3.04 Å, all of the Cu–V pairs at 3.72 Å, all at 4.12 Å and all of the V–V pairs at 6.40 Å)", "energy_meV_per_magnetic_atom": -53}, {"order": "Cu opposed to V (spins opposed in none of the Cu–Cu pairs at 3.04 Å, all of the Cu–V pairs at 3.72 Å, all at 4.12 Å and none of the V–V pairs at 6.40 Å)", "energy_meV_per_magnetic_atom": -47}, {"order": "spins opposed in none of the Cu–Cu pairs at 3.04 Å, all of the Cu–V pairs at 3.72 Å, none at 4.12 Å and all of the V–V pairs at 6.40 Å", "energy_meV_per_magnetic_atom": -38}, {"order": "parallel spins", "energy_meV_per_magnetic_atom": 0}, {"order": "spins opposed in all of the Cu–Cu pairs at 3.04 Å, all of the Cu–V pairs at 3.72 Å, all at 4.12 Å and all of the V–V pairs at 6.40 Å", "energy_meV_per_magnetic_atom": 55}]}, "ground_state": {"method": "r²SCAN+rVV10", "program": "dft", "energy_above_hull_meV_per_atom": 59}, "notes_on_the_results": {"notes": ["By their coarse meshes of k-points, the list's energies can be several meV off.", "Spins are parallel out to 5.93 Å, and opposed in all of the V–V pairs at 6.39 Å and in none at 8.09 Å. The spins form alternating (010) layers, 6.1 Å apart.", "This is the lowest state found from 23 collinear starts. The list's distances and energies, per V, are from rougher runs with fewer k-points, on the structure relaxed from parallel spins. With the two compared states relaxed and with the full k-points, this state lies 57 meV per V below parallel spins. The list leaves out further states, from −32 up."]}}